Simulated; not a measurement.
{"formula": "Mg14NbCu", "space_group": "P-6m2", "property": "Bader charges", "method": {"name": "r²SCAN, with Bader's analysis of the density", "program": "our DFT code", "known_error": "In our tests on over 100 crystals, our DFT code's and VASP's mean charges of an element differed by 0.01 e in the median, and by about 0.3 e at most, in perchlorates, where our DFT code's match a calculation with all the electrons."}, "notes": ["Sites are numbered by element in the order of the structure's list, and are given only where an element's atoms differ by 0.05 e or more.", "A range is over the atoms of one site, which the magnetic order or its distortion makes unlike.", "A Bader charge is not an oxidation state: in a salt it's usually smaller, and in an alloy it also counts how the atoms share the space.", "Our own script averages the atoms' charges, and gives any maximum of the density on a bond between two like atoms of a non-metal or metalloid to those atoms.", "Electrons between the atoms, as in an electride, count as an atom's unless the density has a maximum there.", "The remaining notes are on the crystal's structure and ground state.", "A non-collinear magnetic order, of which none was calculated, may be lower."], "caution": "The crystal's structure or ground state is in some doubt; see the notes after the results.", "values": {"mean_charges_e": {"Mg": 0.65, "Nb": -6.53, "Cu": -2.54}, "charges_of_unlike_sites_e": {"Mg1": -0.77, "Mg2": 1.07, "Mg3": {"from": 0.23, "to": 0.3}, "Mg4": 1.09}, "mean_basin_volumes_Å3": {"Mg": 15.2, "Nb": 81.5, "Cu": 40.3}}, "structure": {"cell": {"a": 6.245, "c": 9.926}, "sites": [["Mg", "2g", 0, 0, 0.2436], ["Mg", "3j", 0.8298, 0.1702, 0], ["Mg", "3k", 0.835, 0.165, 0.5], ["Mg", "6n", 0.4925, 0.5075, 0.2542], ["Nb", "1c", "1/3", "2/3", 0], ["Cu", "1d", "1/3", "2/3", 0.5]], "relaxed_in": "r²SCAN", "starting_structure": "a calculated one from the Alexandria database"}, "ground_state": {"method": "r²SCAN", "program": "our DFT code", "energy_above_hull_meV_per_atom": 105, "magnetic_order": "antiferromagnetic"}, "notes_on_the_results": {"notes": ["The remaining notes are on the crystal's structure and ground state.", "Learned potentials relaxed some other structures of this formula and put them higher, and DFT didn't calculate them, so one may still be lower.", "Only some starts reach its moments, and DFT often gives such a metal moments that the real one lacks, so this one's may not be real."]}, "run_times": {"this_property": ["Our DFT code, r²SCAN single point with Bader charges, 2 runs (32 atoms, 576 k-points, spin-polarised): 10 to 12 min each on 16 vCPUs (AMD EPYC)."]}}